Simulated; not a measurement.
{"formula": "Li6O(PO4)Cl", "space_group": "F-43m", "property": "lattice thermal conductivity", "of": {"temperature_K": 300}, "method": {"name": "harmonic phonons by finite displacements in r²SCAN", "program": "Our DFT code for the forces and phonopy 4.13 for the interpolation, with our own scripts for the force constants and sums", "known_error": "In our tests of r²SCAN, 11 of 136 crystals with a measured structure had an imaginary mode, and in 7 crystals whose lowest mode was at 20i to 73i cm⁻¹, VASP's lay within 9 cm⁻¹ of it."}, "notes": ["The remaining notes are on the crystal's structure and ground state.", "The gap in r²SCAN is typically 20 to 30% too narrow, by our tests."], "caution": "Some of these results are doubtful; see the notes after them.", "values": {"conductivity_W_per_m_K": null}, "structure": {"cell": {"a": 8.207}, "sites": [["Li", "24f", 0.2334, 0, 0], ["P", "4c", 0.25, 0.25, 0.25], ["O", "4a", 0, 0, 0], ["O", "16e", 0.3586, 0.3586, 0.3586], ["Cl", "4d", 0.75, 0.75, 0.75]], "relaxed_in": "r²SCAN", "starting_structure": "a calculated one from the Materials Project"}, "ground_state": {"method": "r²SCAN", "program": "our DFT code", "energy_above_hull_meV_per_atom": 5, "magnetic_order": "none"}, "notes_on_the_results": {"notes": ["No conductivity was calculated, since the Boltzmann equation needs every phonon to be real.", "There are imaginary modes at 8 of the 8 wavevectors that were calculated. The lowest calculated mode is 99i cm⁻¹ at Γ. It has 97% of its kinetic energy on Li. Li moves furthest. So the crystal would distort at 0 K, unless zero-point motion prevents it. Heat can make such a structure stable, which harmonic phonons can't show."]}, "run_times": {"this_property": ["Our DFT code, r²SCAN single point, 23 runs: from 6 s (13 atoms, 4×4×4 k-mesh) to 18 s (26 atoms, 32 k-points) on 4 vCPUs (AMD EPYC), summing to 4.2 min.", "Our DFT code, r²SCAN single point, 57 runs (52 atoms, 16 k-points): 7 to 14 s each on 16 vCPUs (AMD EPYC), summing to 11 min.", "Our DFT code, r²SCAN DFPT permittivity and Born charges with their ground state (13 atoms, 4×4×4 k-mesh, further k-points of its own for the field's response): 8 s on 4 vCPUs (AMD EPYC).", "phonopy, phonon spectrum and thermal properties from given force constants (13 atoms): 6 s on 4 vCPUs (AMD EPYC).", "phonopy, phonon density of states from given force constants (13 atoms): 4 s on 4 vCPUs (AMD EPYC).", "Together these used 3.2 vCPU-hours."]}}